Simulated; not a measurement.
{"formula": "SrBrCl", "space_group": "P2_1/m", "property": "effective masses", "method": {"name": "r²SCAN+rVV10 without spin–orbit coupling or phonons, as the bare bands' conductivity masses, averaged over each edge's carriers at 300 K", "program": "The DFT code and BoltzTraP2 26.3.1", "known_error": "In our tests against HSE06 with spin–orbit coupling, r²SCAN's mean masses were 8% off for the electrons of 12 semiconductors and 13% off for the holes of nine, which were mostly too light."}, "notes": ["A carrier's mass is the harmonic mean over directions.", "The distance to the next band is the least at one k-point, among the states within 0.1 eV of the edge.", "Coordinates of k are in the reciprocal axes of the conventional cell.", "The remaining notes are on the crystal's structure and ground state.", "The gap of a halide in r²SCAN+rVV10 is typically 25 to 35% too narrow, by our tests."], "caution": "Some of these results are doubtful; see the notes after them.", "structure": {"cell": {"a": 5.772, "b": 4.6, "c": 7.536, "beta": 106.85}, "sites": [["Sr", "2e", 0.1682, 0.25, 0.2659], ["Br", "2e", 0.7306, 0.25, 0.4333], ["Cl", "2e", 0.7463, 0.25, 0.9384]], "relaxed_in": "r²SCAN+rVV10", "starting_structure": "a calculated one from the Alexandria database"}, "values": {"electron_mass_mₑ": 0.38, "electron_masses_by_direction_mₑ": {"along b": 0.37, "at 16° from c": 0.38, "at 16° from the normal to the bc plane": 0.39}, "electron_density_of_states_mass_mₑ": 0.37, "effective_density_of_conduction_states_at_300_K_per_cm3": 5.7e+18, "conduction_bottom_at": "Γ", "distance_to_the_next_conduction_band_eV": 0.25, "hole_mass_mₑ": 2.0, "hole_masses_by_direction_mₑ": {"at 7° from c": 1.1, "along b": 3.4, "at 7° from the normal to the bc plane": 3.5}, "hole_density_of_states_mass_mₑ": 4.6, "effective_density_of_valence_states_at_300_K_per_cm3": 2.5e+20, "valence_top_at": "zone-boundary point k = (0.5, 0, 0)", "distance_to_the_next_valence_band_eV": 0.0}, "ground_state": {"method": "r²SCAN+rVV10", "program": "dft", "energy_above_hull_meV_per_atom": 62, "magnetic_order": "none"}, "notes_on_the_results": {"notes": ["HSE06 puts the valence top at Γ, so the holes' masses may differ from these.", "With spin–orbit coupling the valence top is at Γ, so the holes' masses may differ from these.", "The remaining notes are on the crystal's structure and ground state.", "The crystal lies 62 meV per atom above another structure of this formula, one from our own calculations in space group Pnma."]}, "run_times": {"this_property": ["r²SCAN+rVV10 single point with band energies (6 atoms, 48 k-points, bands at 84 k-points): 8 s on 4 vCPUs (AMD EPYC).", "r²SCAN+rVV10 single point with band energies, 4 runs (6 atoms, 48 k-points): from 4 s (bands at 262 k-points) to 7 s (bands at 295 k-points) on 16 vCPUs, summing to 20 s.", "BoltzTraP2, band interpolation and Boltzmann transport (6 atoms, 7 bands, 605 irreducible k-points): 7 s on 4 vCPUs (Intel Xeon).", "Together these used 6.3 vCPU-minutes."]}}